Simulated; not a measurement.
{"formula": "C5H10N7NaO2", "space_group": "P-1", "property": "effective masses", "method": {"name": "r²SCAN+rVV10 without spin–orbit coupling or phonons, as the bare bands' conductivity masses, averaged over each edge's carriers at 300 K", "program": "The DFT code and BoltzTraP2 26.3.1"}, "notes": ["A carrier's mass is the harmonic mean over directions.", "The distance to the next band is the least at one k-point, among the states within 0.1 eV of the edge.", "Coordinates of k are in the reciprocal axes of the conventional cell.", "The remaining notes are on the crystal's structure and ground state.", "The gap in r²SCAN+rVV10 is typically 20 to 30% too narrow, by our tests."], "caution": "Some of these results are doubtful; see the notes after them.", "structure": {"cell": {"a": 6.919, "b": 8.124, "c": 8.423, "alpha": 92.73, "beta": 91.83, "gamma": 106.25}, "sites": [["Na", "2i", 0.1352, 0.0807, 0.1683], ["C", "2i", 0.1984, 0.5624, 0.6797], ["C", "2i", 0.2136, 0.3475, 0.8823], ["C", "2i", 0.25, 0.5137, 0.0864], ["C", "2i", 0.3953, 0.7599, 0.484], ["C", "2i", 0.4031, 0.676, 0.6363], ["O", "2i", 0.108, 0.1899, 0.4185], ["O", "2i", 0.2013, 0.9516, 0.9245], ["N", "2i", 0.2122, 0.5029, 0.8383], ["N", "2i", 0.2363, 0.6122, 0.9685], ["N", "2i", 0.2369, 0.349, 0.0395], ["N", "2i", 0.2374, 0.8051, 0.4249], ["N", "2i", 0.3004, 0.8854, 0.2929], ["N", "2i", 0.4477, 0.1908, 0.6083], ["N", "2i", 0.4881, 0.8877, 0.2735], ["H", "2i", -0.0154, 0.1799, 0.4772], ["H", "2i", 0.0851, 0.6326, 0.6789], ["H", "2i", 0.1466, 0.4491, 0.5979], ["H", "2i", 0.2094, 0.1768, 0.4972], ["H", "2i", 0.2009, 0.2409, 0.7975], ["H", "2i", 0.2182, 0.8393, 0.9482], ["H", "2i", 0.2679, 0.5618, 0.2092], ["H", "2i", 0.32, 1.0073, 0.8649], ["H", "2i", 0.4585, 0.776, 0.7319], ["H", "2i", 0.5122, 0.6014, 0.63]], "relaxed_in": "r²SCAN+rVV10", "starting_structure": "a measured one from the Crystallography Open Database"}, "values": {"electron_mass_mₑ": 11, "electron_masses_by_direction_mₑ": {"at 6° from [10−1]": 7.8, "at 14° from [111]": 8.4, "at 20° from [1−11]": 32}, "electron_density_of_states_mass_mₑ": 12, "effective_density_of_conduction_states_at_300_K_per_cm3": 9.9e+20, "conduction_bottom_at": "zone-boundary point k = (0.5, −0.5, 0)", "distance_to_the_next_conduction_band_eV": 0.03, "hole_mass_mₑ": 6.4, "hole_masses_by_direction_mₑ": {"at 13° from c": 3.5, "at 8° from the normal to the bc plane": 7.1, "at 15° from the normal to the ac plane": 23}, "hole_density_of_states_mass_mₑ": 7.1, "effective_density_of_valence_states_at_300_K_per_cm3": 4.8e+20, "valence_top_at": "zone-boundary point k = (0, 0, 0.5)", "distance_to_the_next_valence_band_eV": 0.01}, "ground_state": {"method": "r²SCAN+rVV10", "program": "dft", "energy_above_hull_meV_per_atom": 188, "magnetic_order": "none"}, "notes_on_the_results": {"notes": ["The remaining notes are on the crystal's structure and ground state.", "Its volume ends 5% smaller than in the measured structure from which it began. The calculation leaves out thermal and zero-point expansion."], "on_the_method": {"known_error": "We have no test on bands as narrow as its electrons' and holes', whose masses depend strongly on the functional, and whose real carriers often hop as small polarons."}}, "run_times": {"this_property": ["r²SCAN+rVV10 single point with band energies, 5 runs (50 atoms, 24 k-points): from 16 s (bands at 61 k-points) to 38 s (bands at 320 k-points) on 16 vCPUs (AMD EPYC), summing to 2.3 min.", "BoltzTraP2, band interpolation and Boltzmann transport (50 atoms, 10 bands, 410 irreducible k-points): 6 s on 4 vCPUs (AMD EPYC).", "Together these used 37 vCPU-minutes."]}}